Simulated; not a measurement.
{"formula": "Hf2Co3", "space_group": "Cmce", "property": "Bader charges", "method": {"name": "r²SCAN, with Bader's analysis of the density", "program": "our DFT code", "known_error": "In our tests on over 100 crystals, our DFT code's and VASP's mean charges of an element differed by 0.01 e in the median, and by about 0.3 e at most, in perchlorates, where our DFT code's match a calculation with all the electrons."}, "notes": ["Sites are numbered by element in the order of the structure's list, and are given only where an element's atoms differ by 0.05 e or more.", "A Bader charge is not an oxidation state: in a salt it's usually smaller, and in an alloy it also counts how the atoms share the space.", "Our own script averages the atoms' charges, and gives any maximum of the density on a bond between two like atoms of a non-metal or metalloid to those atoms.", "Electrons between the atoms, as in an electride, count as an atom's unless the density has a maximum there.", "The values leave out spin–orbit coupling.", "The remaining notes are on the crystal's structure and ground state.", "r²SCAN puts the magnetic metals Cr, Fe and Co too low in energy beside many of their compounds, so one that has been made can seem unstable, most of all where that element is among its competing phases.", "r²SCAN can give a metal moments that are too large, or that the real one lacks, and can choose the wrong order."], "structure": {"cell": {"a": 5.082, "b": 8.711, "c": 6.721}, "sites": [["Hf", "8f", 0, 0.162, 0.4035], ["Co", "4a", 0, 0, 0], ["Co", "8e", 0.25, 0.3945, 0.25]], "relaxed_in": "r²SCAN", "starting_structure": "a calculated one from the Alexandria database"}, "values": {"mean_charges_e": {"Hf": 1.46, "Co": -0.97}, "charges_of_unlike_sites_e": {"Co1": -0.51, "Co2": -1.21}, "mean_basin_volumes_Å3": {"Hf": 14.2, "Co": 15.3}}, "ground_state": {"method": "r²SCAN", "program": "our DFT code", "energy_above_hull_meV_per_atom": 123, "magnetic_order": "antiferromagnetic"}, "run_times": {"this_property": ["Our DFT code, r²SCAN single point with Bader charges (20 atoms, 288 k-points, spin-polarised): 71 s on 16 vCPUs (AMD EPYC)."]}}